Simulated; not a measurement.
{"material": "amorphous SiO₂/largely crystalline HfO₂ with an oxide layer of 75% Tb and 25% Ca", "family": "dipole layers between amorphous silica and largely crystalline hafnia", "design": {"dopant": "Tb", "codopant": "Ca", "share": 25}, "added_cations_1e14_per_cm2": {"Ca": 1.81, "Tb": 5.44}, "method": "Learned potentials made this structure. NEP89 quenched the two films, and PET-MAD relaxed them, and then, with every mass set to 25 u, melted the middle of the stack at 5000 K, held it at 3200 K for 4.5 ps, cooled it to 1400 K in 9 ps and then to 100 K, and relaxed it. r²SCAN in our DFT code at 500 eV (PAW, Γ point, dipole correction) then relaxed it for up to 12 steps, towards 0.12 eV/Å. Atoms tagged 0 stayed where the potentials put them, and those tagged 2 moved as one body. The undoped stacks' and crystalline oxides' values were calculated beforehand in our DFT code, with the same PAW files. A threshold shift is the vacuum step of a blank, which is the same stack with a layer of HfO₂, less this stack's. The learned potential is poor for open 4f shells, so it melted Y in place of Tb, and only the DFT relaxation tells the two apart. There Tb is trivalent, with its 4f electrons held in the core, so their levels are left out of the gap.", "check_against_measurements": "This method missed its check: for six elements, differences between mean shifts were 0.32 V off, where 0.25 was allowed and predicting no change gives 0.44. That supports a large change's direction, and not its size. The other quantities are unchecked. No measured shift was compared for Ca. No measured shift was compared for Tb.", "limits": "There is no silicon channel, gate metal or fixed charge, and the layer was put at the interface by hand. The potentials have no explicit long-range electrostatics. PET-MAD's energies favour large dipoles more than r²SCAN's do, so it probably exaggerates differences between layers. The slab's free faces can set its gap. The melt's height is fixed by an assumed volume for each oxide, which the added thickness mostly repeats.", "note": "This is one small glass. Its step scatters from glass to glass by 0.6 to 1.2 V, depending on the layer, so only the mean of many is a prediction. A state's shares are as our DFT code divides it among the atoms, and another division would give other shares.", "caution": "Some of these results are doubtful; see the notes after them.", "zero_of_the_shifts": "The blank only adds HfO₂ to HfO₂, which should shift nothing, yet its vacuum step lies 0.26 ± 0.05 V from that of the stack with no layer, for an unknown cause. So the zero of these shifts is unsure by about that much, and those from the blank were mostly more negative than the measured ones.", "threshold_shift_of_all_cells_V": {"mean": -0.544, "standard_error": 0.074, "cells": 127, "mean_from_the_stack_with_no_layer": -0.282}, "r2SCAN": {"vacuum_step_hafnia_less_silica_eV": -1.074, "slab_gap_eV": 3.671, "highest_filled_state_shares": {"O": 0.93, "Si": 0.01, "Hf": 0.0, "Tb": 0.04, "Ca": 0.02}, "lowest_empty_state_shares": {"O": 0.39, "Si": 0.0, "Hf": 0.61, "Tb": 0.0, "Ca": 0.0}, "threshold_shift_V": -0.34, "largest_force_left_eV_per_angstrom": 0.081, "dopants": {"Ca": {"effective_coordination_number": 5.25, "oxygen_bond_angstrom": 2.389, "share_of_its_oxygens_on_Si": 0.42, "share_of_its_oxygens_on_Hf": 0.5}, "Tb": {"effective_coordination_number": 5.9, "oxygen_bond_angstrom": 2.303, "share_of_its_oxygens_on_Si": 0.44, "share_of_its_oxygens_on_Hf": 0.52}}, "Si_O_Si_bridges": 43, "oxygens_on_one_Si": 10, "O_O_bonds": 0}, "structure_from_the_learned_potentials": {"cell_angstrom": [10.5, 10.5, 29.0], "elements": "O O O O O Si Si O Si Si Si O Si Si O O O Si O Si Si O O Si Si Si O O O O O Si O O O O O O O O Si O O O Si O O O O O O O O Si O O O Si Si O Si Si Si O Si O Si O O O O O Hf O O O Hf O Hf O O O O O O O Hf O O O Hf Hf O O O O Hf O O O O O O Hf Hf O Hf O Hf O O Hf O O Hf Hf O O Hf O Hf O Hf O Hf O Hf O O Hf O Hf O O Hf O O O O O O O Hf Hf O Tb O Tb O O O O Ca Tb O O Ca Tb Tb O Tb O O", "tags": "1010110000001111001011010011000100110011101000010101110010110100101101102112222212121122122122212121111111122221112221122112111222121212212112111111111111111111111", "positions_angstrom": [[8.018, 6.778, 12.304], [6.463, 9.793, 5.255], [9.631, 7.746, 10.594], [7.145, 3.904, 5.636], [10.464, 6.044, 12.452], [9.3, 0.95, 9.002], [5.062, 9.721, 6.093], [4.737, 3.018, 6.179], [2.286, 0.317, 6.173], [1.471, 7.931, 7.442], [6.609, 5.971, 8.528], [3.157, 4.156, 7.909], [2.944, 5.773, 11.73], [2.368, 4.771, 14.547], [1.209, 8.207, 9.02], [4.552, 5.948, 11.652], [5.326, 6.929, 8.154], [5.747, 4.28, 6.371], [2.356, 7.209, 12.17], [3.699, 2.698, 7.369], [0.252, 8.836, 10.153], [5.104, 3.622, 10.584], [3.79, 0.089, 5.537], [5.77, 4.941, 11.253], [8.681, 3.822, 6.204], [6.807, 9.943, 8.522], [9.892, 10.176, 9.809], [3.833, 9.253, 11.517], [4.597, 8.189, 5.984], [6.177, 4.528, 7.922], [0.676, 4.201, 8.548], [4.227, 2.363, 10.123], [8.748, 3.639, 7.824], [8.982, 10.395, 5.316], [7.18, 9.293, 19.958], [6.654, 5.748, 10.122], [1.889, 9.407, 6.884], [8.011, 6.479, 7.808], [9.63, 2.351, 9.79], [7.677, 0.77, 8.942], [2.168, 4.154, 9.229], [4.516, 2.015, 8.588], [2.843, 6.331, 14.984], [9.978, 0.842, 7.532], [9.97, 1.032, 5.916], [5.452, 10.163, 7.632], [8.366, 7.775, 5.493], [2.633, 2.821, 10.113], [2.732, 6.909, 7.19], [1.163, 9.341, 11.39], [0.962, 0.732, 5.309], [2.117, 9.108, 13.805], [4.722, 1.102, 11.012], [2.454, 8.849, 12.27], [9.45, 2.54, 5.557], [2.49, 1.681, 7.046], [6.141, 9.98, 12.53], [7.912, 9.303, 5.834], [5.221, 10.04, 11.214], [6.147, 9.457, 9.959], [9.066, 6.73, 6.548], [9.303, 6.308, 11.401], [4.341, 6.862, 6.844], [4.889, 5.607, 5.939], [4.068, 7.021, 15.924], [9.337, 5.275, 5.866], [9.677, 3.879, 9.163], [6.516, 4.43, 12.576], [0.046, 7.358, 6.878], [2.365, 5.385, 10.258], [9.283, 5.035, 10.259], [7.828, 9.237, 7.468], [9.675, 9.335, 22.205], [1.698, 2.232, 19.763], [4.444, 2.321, 20.112], [0.288, 0.585, 21.925], [7.007, 7.585, 23.296], [5.856, 2.335, 23.735], [4.416, 2.333, 22.215], [3.047, 9.327, 23.678], [7.014, 9.532, 16.839], [0.603, 5.836, 23.741], [3.132, 3.569, 15.185], [5.856, 5.838, 23.735], [5.782, 3.195, 17.538], [4.244, 0.332, 17.917], [7.008, 4.086, 23.301], [3.046, 5.83, 23.689], [4.148, 5.646, 20.094], [0.289, 4.083, 21.928], [9.673, 2.335, 22.208], [0.178, 7.806, 18.996], [3.01, 0.584, 21.73], [5.536, 4.083, 21.919], [3.047, 2.326, 23.694], [1.916, 0.97, 17.585], [9.674, 5.835, 22.204], [5.558, 1.476, 15.377], [0.604, 2.332, 23.745], [9.368, 0.734, 17.84], [9.344, 2.296, 20.045], [4.252, 9.41, 20.074], [8.022, 3.615, 14.892], [5.2, 3.956, 19.226], [9.575, 4.27, 15.878], [8.594, 7.59, 18.238], [8.677, 8.19, 16.196], [5.537, 7.581, 21.91], [4.419, 5.831, 22.214], [3.013, 7.571, 21.729], [8.295, 2.339, 23.673], [7.39, 7.23, 19.736], [3.346, 3.973, 18.266], [9.446, 6.07, 20.09], [1.756, 7.58, 23.314], [1.754, 4.08, 23.321], [8.264, 4.085, 21.716], [3.364, 7.171, 17.412], [2.095, 4.327, 19.716], [8.263, 0.589, 21.716], [7.004, 0.586, 23.298], [7.852, 0.402, 14.289], [2.888, 0.533, 19.451], [8.295, 9.336, 23.666], [0.32, 2.108, 18.062], [1.94, 9.075, 19.073], [8.488, 0.377, 19.62], [3.011, 4.073, 21.737], [0.605, 9.333, 23.742], [4.42, 9.332, 22.207], [6.843, 1.008, 18.717], [1.756, 0.581, 23.316], [0.213, 2.701, 16.215], [0.292, 7.586, 21.92], [8.831, 4.226, 19.486], [5.856, 9.335, 23.728], [8.296, 5.839, 23.668], [5.613, 7.626, 18.816], [8.266, 7.583, 21.713], [8.812, 6.219, 15.723], [9.82, 9.32, 20.075], [5.534, 0.585, 21.913], [5.825, 9.704, 18.502], [3.467, 7.511, 19.38], [0.779, 4.997, 14.902], [3.948, 2.344, 16.676], [6.954, 5.138, 19.516], [8.305, 9.142, 13.03], [2.549, 4.741, 12.909], [1.648, 6.407, 19.503], [9.794, 8.654, 14.55], [0.321, 4.162, 18.733], [2.13, 9.386, 16.534], [7.426, 1.804, 16.677], [5.366, 6.151, 15.613], [4.182, 8.61, 15.566], [6.814, 2.242, 13.457], [7.056, 5.861, 14.259], [5.85, 9.841, 14.881], [8.586, 3.612, 17.606], [0.774, 7.165, 14.078], [0.217, 8.166, 17.027], [7.236, 8.102, 14.602]]}, "structure_after_r2SCAN": {"cell_angstrom": [10.5, 10.5, 29.0], "elements": "O O O O O Si Si O Si Si Si O Si Si O O O Si O Si Si O O Si Si Si O O O O O Si O O O O O O O O Si O O O Si O O O O O O O O Si O O O Si Si O Si Si Si O Si O Si O O O O O Hf O O O Hf O Hf O O O O O O O Hf O O O Hf Hf O O O O Hf O O O O O O Hf Hf O Hf O Hf O O Hf O O Hf Hf O O Hf O Hf O Hf O Hf O Hf O O Hf O Hf O O Hf O O O O O O O Hf Hf O Tb O Tb O O O O Ca Tb O O Ca Tb Tb O Tb O O", "tags": "1010110000001111001011010011000100110011101000010101110010110100101101102112222212121122122122212121111111122221112221122112111222121212212112111111111111111111111", "positions_angstrom": [[8.112, 6.697, 12.113], [6.463, 9.793, 5.255], [9.883, 7.762, 10.76], [7.145, 3.904, 5.636], [10.526, 5.838, 12.489], [9.354, 0.911, 9.027], [5.062, 9.721, 6.093], [4.737, 3.018, 6.179], [2.286, 0.317, 6.173], [1.471, 7.931, 7.442], [6.609, 5.971, 8.528], [3.157, 4.156, 7.909], [3.082, 5.708, 11.617], [2.761, 4.431, 14.263], [1.278, 8.206, 9.021], [4.689, 5.908, 11.639], [5.326, 6.929, 8.154], [5.747, 4.28, 6.371], [2.432, 7.106, 12.113], [3.699, 2.698, 7.369], [0.438, 8.869, 10.211], [5.053, 3.578, 10.567], [3.79, 0.089, 5.537], [5.846, 4.839, 11.204], [8.681, 3.822, 6.204], [6.807, 9.943, 8.522], [10.01, 10.173, 9.863], [4.072, 9.098, 11.647], [4.597, 8.189, 5.984], [6.177, 4.528, 7.922], [0.676, 4.201, 8.548], [4.186, 2.315, 10.123], [8.748, 3.639, 7.824], [8.982, 10.395, 5.316], [7.734, 8.918, 19.624], [6.702, 5.673, 10.088], [1.889, 9.407, 6.884], [8.011, 6.479, 7.808], [9.664, 2.331, 9.779], [7.728, 0.716, 9.013], [2.173, 4.138, 9.21], [4.516, 2.015, 8.588], [3.313, 5.953, 14.675], [9.978, 0.842, 7.532], [9.97, 1.032, 5.916], [5.452, 10.163, 7.632], [8.366, 7.775, 5.493], [2.594, 2.786, 10.082], [2.732, 6.909, 7.19], [1.433, 9.375, 11.381], [0.962, 0.732, 5.309], [2.352, 8.926, 13.851], [4.675, 1.008, 10.954], [2.634, 8.732, 12.307], [9.45, 2.54, 5.557], [2.49, 1.681, 7.046], [6.419, 10.085, 12.376], [7.912, 9.303, 5.834], [5.331, 10.009, 11.193], [6.16, 9.378, 9.908], [9.066, 6.73, 6.548], [9.465, 6.228, 11.378], [4.341, 6.862, 6.844], [4.889, 5.607, 5.939], [4.522, 6.629, 15.612], [9.337, 5.275, 5.866], [9.697, 3.851, 9.141], [6.697, 4.23, 12.406], [0.046, 7.358, 6.878], [2.47, 5.416, 10.142], [9.357, 5.034, 10.204], [7.828, 9.237, 7.468], [10.27, 8.939, 21.791], [2.232, 1.859, 19.382], [4.995, 1.919, 19.688], [0.883, 0.19, 21.512], [7.602, 7.189, 22.882], [6.45, 1.939, 23.321], [5.011, 1.938, 21.802], [3.642, 8.931, 23.264], [7.478, 9.301, 16.53], [1.198, 5.44, 23.327], [3.571, 3.182, 14.73], [6.451, 5.443, 23.321], [6.298, 2.819, 17.16], [4.755, -0.057, 17.502], [7.602, 3.69, 22.887], [3.641, 5.434, 23.275], [4.736, 5.292, 19.702], [0.884, 3.688, 21.515], [10.267, 1.94, 21.794], [0.744, 7.409, 18.582], [3.605, 0.188, 21.316], [6.13, 3.688, 21.506], [3.642, 1.93, 23.28], [2.458, 0.675, 17.176], [10.269, 5.44, 21.79], [5.963, 1.202, 15.028], [1.198, 1.937, 23.331], [9.922, 0.271, 17.44], [9.926, 1.894, 19.621], [4.793, 9.058, 19.69], [8.426, 3.35, 14.535], [5.748, 3.585, 18.823], [9.974, 3.925, 15.556], [9.119, 7.291, 17.882], [9.058, 7.948, 15.896], [6.132, 7.186, 21.496], [5.013, 5.436, 21.801], [3.608, 7.176, 21.316], [8.889, 1.943, 23.259], [7.913, 6.867, 19.358], [3.875, 3.641, 17.89], [10.02, 5.683, 19.664], [2.35, 7.185, 22.901], [2.349, 3.684, 22.907], [8.858, 3.689, 21.302], [3.84, 6.786, 17.087], [2.606, 3.942, 19.325], [8.858, 0.194, 21.302], [7.599, 0.19, 22.885], [8.263, 0.215, 14.134], [3.418, 0.183, 19.062], [8.889, 8.94, 23.252], [0.81, 1.72, 17.633], [2.474, 8.71, 18.685], [9.05, -0.02, 19.231], [3.606, 3.677, 21.323], [1.199, 8.937, 23.328], [5.015, 8.936, 21.793], [7.397, 0.668, 18.4], [2.351, 0.186, 22.903], [0.518, 2.262, 15.79], [0.886, 7.19, 21.507], [9.376, 3.844, 19.109], [6.45, 8.939, 23.315], [8.89, 5.443, 23.254], [6.159, 7.294, 18.422], [8.86, 7.187, 21.3], [9.34, 5.962, 15.386], [10.388, 8.916, 19.675], [6.128, 0.19, 21.5], [6.345, 9.404, 18.22], [4.023, 7.136, 19.02], [1.234, 4.65, 14.787], [4.398, 2.021, 16.311], [7.506, 4.768, 19.132], [8.674, 8.995, 12.805], [2.69, 4.522, 12.625], [2.196, 6.017, 19.136], [10.128, 8.496, 14.3], [0.851, 3.771, 18.288], [2.648, 9.074, 16.195], [7.959, 1.38, 16.254], [5.836, 5.763, 15.406], [4.614, 8.193, 15.19], [7.088, 1.981, 13.186], [7.491, 5.572, 14.028], [6.182, 9.563, 14.641], [9.044, 3.238, 17.257], [1.044, 6.845, 14.16], [0.787, 7.698, 16.593], [7.619, 7.86, 14.391]]}, "notes_on_the_results": {"known_limit": "Where our DFT code holds a lanthanide's 4f shell in the core, it uses pslibrary's PAW files with an added f projector. That projector was set by agreement with VASP, so a repeat in VASP isn't wholly independent. "}, "run_times": ["melt and quench of 2 cells with the learned potential PET-MAD, 64 runs (163 atoms): 2,043 to 5,479 s each on 4 vCPUs (AMD EPYC, Intel Xeon).", "r²SCAN relaxation in our DFT code, 127 runs (163 atoms): 131 to 1,026 s each on 16 vCPUs (AMD EPYC, Intel Xeon).", "HSE06 single point in our DFT code, 4 runs (163 atoms): 568 to 912 s each on 16 vCPUs (AMD EPYC, Intel Xeon)."]}